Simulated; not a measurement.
{"material": "amorphous C₅₃B₂₈Si₁₉ at 2.455 g/cm³", "nominal_atomic_percent": {"B": 28.0, "C": 53.0, "Si": 19.0}, "how_its_cells_were_made": "Learned potentials (NEPs) cooled 6 melts of about 100 atoms (starting temperature 3600 to 4200 K) at 7.9 to 36 K/ps, at the stated density. Of several coolings of each, the amorphous one of lowest energy was annealed by the learned potential PET-MAD. The amorphous ones were 1 from NEP89 and 5 from the NEP fitted to PBEsol. VASP, in r²SCAN+rVV10 without spin, then relaxed each glass's atoms at 0 K. Springs hindered gas molecules from forming while it was hot. The density is an input. So fast a quench leaves far more dangling bonds than a real film has, and the composition may really crystallise or unmix.", "cell": "Number 4 of 6. One cell's values scatter about the glass's.", "atoms_in_the_cell": {"B": 28, "C": 53, "Si": 19}, "structure": {"method": "A learned potential's quench, last relaxed in r²SCAN+rVV10 by our DFT code.", "cubic_cell_side_angstrom": 9.987, "positions_angstrom": {"B": [[7.44, 2.7, 8.05], [5.09, 4.58, 2.11], [1.05, 8.43, 5.57], [4.32, 7.03, 8.55], [4.63, 6.77, 3.91], [8.27, 7.94, 6.9], [1.45, 7.03, 4.19], [7.33, 1.79, 4.17], [1.16, 1.38, 4.44], [9.91, 3.33, 7.22], [6.16, 6.5, 5.64], [0.23, 0.92, 2.51], [2.23, 7.46, 9.06], [8.41, 7.01, 1.36], [8.36, 6.7, 4.56], [3.33, 9.41, 8.82], [2.69, 3.64, 1.44], [6.44, 7.9, 9.61], [4.83, 4.66, 4.88], [3.28, 1.92, 3.57], [9.38, 5.85, 8.54], [1.81, 6.1, 1.54], [9.6, 3.38, 3.29], [0.32, 5.78, 6.28], [1.89, 9.52, 3.18], [0.23, 4.95, 0.74], [6.76, 9.45, 7.49], [9.51, 8.44, 3.28]], "C": [[4.86, 2.12, 3.67], [1.66, 4.62, 0.66], [6.7, 4.51, 1.95], [6.01, 8.78, 3.07], [3.62, 0.87, 9.36], [1.03, 2.23, 6.87], [1.41, 6.86, 5.77], [3.29, 0.31, 5.42], [4.31, 3.62, 1.06], [2.27, 2.93, 2.82], [8.41, 2.85, 6.83], [2.73, 1.86, 8.67], [7.63, 8.18, 0.6], [2.96, 6.3, 8.24], [5.64, 6.55, 9.23], [1.62, 1.37, 8.0], [9.01, 5.73, 0.35], [5.94, 2.31, 8.07], [5.84, 2.04, 4.6], [4.44, 8.56, 8.18], [7.36, 2.06, 0.42], [4.93, 7.92, 2.89], [0.92, 8.46, 3.97], [7.87, 2.94, 9.63], [1.06, 9.73, 6.42], [4.48, 5.22, 3.37], [8.79, 6.98, 2.91], [6.51, 1.16, 0.97], [3.63, 1.41, 6.18], [5.95, 5.23, 9.27], [8.88, 9.98, 2.99], [8.08, 3.09, 3.69], [3.11, 3.28, 8.37], [8.28, 9.56, 7.5], [2.56, 0.66, 4.17], [2.1, 7.37, 0.73], [0.34, 4.82, 7.72], [9.2, 5.47, 5.19], [7.36, 3.88, 2.83], [1.43, 9.93, 7.74], [0.8, 2.41, 3.25], [1.84, 8.96, 8.76], [0.57, 1.08, 5.86], [7.48, 7.52, 5.54], [3.3, 4.49, 5.54], [6.23, 5.0, 5.48], [1.34, 0.25, 1.67], [5.97, 9.79, 6.2], [8.05, 0.43, 4.31], [1.63, 5.94, 3.11], [8.88, 7.13, 8.01], [5.82, 9.05, 8.7], [4.56, 7.13, 5.48]], "Si": [[2.76, 4.61, 3.73], [6.84, 9.08, 4.75], [4.81, 3.69, 9.09], [2.01, 4.76, 8.74], [7.26, 9.55, 1.85], [7.49, 4.68, 0.23], [5.49, 0.86, 9.21], [8.87, 8.61, 9.14], [4.9, 1.97, 1.82], [0.93, 8.92, 0.4], [3.38, 8.38, 1.86], [7.86, 4.17, 5.49], [3.16, 0.56, 1.19], [9.84, 5.43, 3.36], [8.74, 0.91, 6.17], [3.07, 6.23, 6.31], [4.38, 8.88, 6.17], [5.4, 1.55, 6.39], [2.78, 3.0, 6.51]]}}, "density": {"method": "It's an input.", "g_per_cm3": 2.45}, "pressure": {"method": "The static pressure at that density, in r²SCAN+rVV10 by our DFT code.", "known_error": "It was within 1.5 GPa of VASP's in 19 films. It depends on the quench, and isn't a prediction of a deposited film's stress.", "gpa": -5.3}, "thermal_conductivity": {"method": "Calculated by the harmonic theory of Allen and Feldman, in r²SCAN+rVV10 without spin, by our plane-wave PAW DFT code. That relaxed the cell's atoms again at its volume, to 0.003 eV/Å, and found its force constants by perturbation theory, at 500 eV and the k-point (¼, ¼, ¼). They were interpolated to 4×4×4 wavevectors, with the long-ranged forces of the Born charges. A mode's diffusivity sums its couplings to the others by the heat flux, and we gave that sum's delta function a Gaussian's standard deviation of 2 meV, which is four spacings of the lower half of the modes. The modes have Bose–Einstein statistics, and the structure is frozen at every temperature. Anharmonicity, the long free paths of sound waves, any electrons' heat and a film's interfaces are left out.", "known_error": "It failed its check, and can read far too low. For 17 films of silicon nitride, silicon and carbon at room temperature, it gave a median 0.7 of the measured value, and 0.4 to 1.0 for eight in ten. It told them apart no better than one constant does. Hydrogenated silicon came out at a third of the measured value, and a bulk diamond-like carbon at under a tenth. Three carbon films read 0.8 to 1.5 at room temperature, and 0.4 to 0.9 at 100 K.", "cautions": ["Some of these results are doubtful; see the notes after them."], "at_300_k_w_per_m_k": 1.36, "along_x_y_and_z_at_300_k_w_per_m_k": [1.38, 1.43, 1.27], "by_temperature_w_per_m_k": {"100 K": 0.492, "150 K": 0.797, "200 K": 1.04, "250 K": 1.22, "300 K": 1.36, "400 K": 1.54, "500 K": 1.65, "600 K": 1.71}, "notes_on_the_results": {"cautions": ["In this cell, halving or doubling the Gaussian changes the value at 300 K by 14%.", "In this cell, halving or doubling the Gaussian changes the value at 100 K by 33%."]}}, "dielectric_response": {"method": "Perturbation theory in r²SCAN+rVV10 by our DFT code, on a shifted 2×2×2 mesh, with the ions' part from the harmonic modes at Γ. One soft mode can dominate that part in a cell.", "known_error": "These weren't checked against measurements, and defect levels in a quenched cell's gap can inflate them. In 16 cells the electronic constant was a median 7% above that of a method in VASP, and the static one 11%.", "electronic_dielectric_constant": 9.46, "static_dielectric_constant": 13.0, "mean_born_charges_e": {"B": 1.68, "C": -1.79, "Si": 2.53}}, "run_times": ["r²SCAN+rVV10 relaxation, perturbation theory with a field and Allen–Feldman sums in our DFT code (100 atoms): 518 s on 16 vCPUs (AMD EPYC)."]}